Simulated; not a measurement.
{"formula": "K3Cr(OH)6", "space_group": "R-3c", "property": "electronic permittivity and Born charges", "method": {"name": "HSE06 perturbation theory, with the ions held, on the structure from r²SCAN+U (U = 1 eV on Cr), in its magnetic order", "program": "dft", "known_error": "In our tests of HSE06 on 15 magnetic insulators, beside four in which it gave no value or didn't finish, the electronic permittivity was typically 6% from the measured one, and no crystal's mean error was much over 10%, except in two compounds of Eu, whose values were 20 and 51% too high, but no tested crystal was molecular or hydrogen-bonded."}, "notes": ["The indices and the reflectance, at normal incidence, hold well below the gap and above the vibrations, and the polarisability is by Clausius and Mossotti's relation. A single permittivity is a mean over directions, and the single index and the reflectance follow from the mean electronic permittivity. The principal indices are listed lowest first, and the birefringence is their spread.", "Tensors have x along a and y in the plane of a and b, and a Born tensor is that of the atom at its site's listed position, with a row for each direction of the field.", "The structure's stability wasn't tested in HSE06.", "The remaining notes are on the crystal's structure and ground state.", "In our tests on oxides, the gap in r²SCAN with a U missed measured ones by 0.5 eV on average, and was about as often too wide as too narrow.", "r²SCAN+U can choose the wrong magnetic order, or give one to a crystal that really has none."], "structure": {"cell": {"a": 10.644, "c": 11.082}, "sites": [["K", "18e", 0.3777, 0, 0.25], ["Cr", "6b", 0, 0, 0], ["O", "36f", 0.0127, 0.1595, 0.3934], ["H", "36f", 0.0605, 0.1547, 0.3214]], "relaxed_in": "r²SCAN+U (U = 1 eV on Cr)", "starting_structure": "a calculated one from the Materials Project"}, "values": {"electronic_permittivity": 2.48, "refractive_index": 1.58, "principal_refractive_indices": [1.558, 1.558, 1.61], "birefringence": 0.052, "reflectance_below_the_gap": 0.05, "electronic_polarisability_Å3_per_formula_unit": 14.3, "electronic_permittivity_tensor": [[2.43, 0, 0], [0, 2.43, 0], [0, 0, 2.59]], "born_charges_e": [{"site": "K", "mean": 1.19, "tensor": [[1.19, 0, 0], [0, 1.31, 0.16], [0, 0.15, 1.08]]}, {"site": "Cr", "mean": 2.65, "tensor": [[2.42, 0.02, 0], [-0.02, 2.42, 0], [0, 0, 3.11]]}, {"site": "O", "mean": -1.31, "tensor": [[-1.05, 0.18, -0.29], [0.17, -1.52, 0.31], [-0.35, 0.38, -1.35]]}, {"site": "H", "mean": 0.27, "tensor": [[0.2, 0.01, 0.16], [0.01, 0.32, 0.01], [0.2, -0.02, 0.29]]}]}, "ground_state": {"method": "r²SCAN+U", "program": "dft", "energy_above_hull_meV_per_atom": 0, "magnetic_order": "antiferromagnetic"}, "run_times": {"this_property": ["HSE06 single point (32 atoms, 2×2×2 k-mesh, spin-polarised): 29 s on 16 vCPUs (Intel Xeon Platinum 8259CL).", "HSE06 DFPT permittivity and Born charges with their ground state (32 atoms, 2×2×2 k-mesh, further k-points of its own for the field's response, spin-polarised): 2.0 min on 32 vCPUs (AMD EPYC).", "Together these used 72 vCPU-minutes."]}}